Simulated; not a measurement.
{"formula": "RbCaCuCl4", "space_group": "P2_1/m", "property": "relaxed structure and formation energy", "method": {"name": "r²SCAN+rVV10", "program": "dft"}, "notes": ["A learned potential took the relaxation's first steps, and DFT finished it. No distortion of lower symmetry was looked for, except any that an order of spins or orbitals brings, so the crystal may be unstable against one.", "The hull is built from a list of measured and predicted phases of these elements, in the same method. Most of those were relaxed by a learned potential and then loosely by DFT, which in a few left the potential's cell as it was.", "In our tests the cohesive energies of 22 transition metals missed by 0.4 eV per atom on average, and a compound carries its elements' errors in proportion.", "A label such as Cl1 counts that element's sites, in the structure's order.", "The formation energy is relative to bcc Rb, fcc Ca, fcc Cu and Cl₂ molecules.", "Our list of phases has no other structure of this formula, so none was compared.", "r²SCAN binds monovalent Cu in halides too weakly against divalent Cu and the metal, by 0.3 to 0.5 eV for each Cu atom in our tests against measurement. So it makes the real CuCl, CuBr and CuI unstable, and halides with less Cu too stable.", "r²SCAN+rVV10 puts Cu's and Ag's filled d levels too high, so such a compound's gap is typically 1 to 2 eV too narrow, and can close."], "values": {"formation_energy_eV_per_atom": -2.033, "energy_above_hull_meV_per_atom": 38, "cohesive_energy_eV_per_atom": 3.81, "band_gap_eV": 3.12, "gap_is_direct": false, "least_direct_gap_eV": 3.18, "density_g_per_cm3": 3.1, "volume_Å3_per_atom": 25.29, "magnetic_order": "none", "dimensions_of_bonding": 3, "is_polar": false, "nearest_neighbours_Å": {"Cu–Cl": 2.25, "Ca–Cl": 2.69, "Rb–Cl": 3.1}, "neighbours": {"Rb": "9 Cl at 3.10 to 3.84 Å and 1 Cu at 3.57 Å", "Ca": "8 Cl (6 at 2.69 to 2.84 and 2 at 3.66 Å) and 2 Cu at 3.26 and 3.39 Å [1 more Cl at 4.06 Å]", "Cu": "4 Cl (1 at 2.25, 1 at 2.27 and 2 at 2.32 Å) [CuCl₄ tetrahedron, angles 98 to 115°]", "Cl1": "1 Cu at 2.27 Å, 3 Ca (1 at 2.69 and 2 at 3.66 Å) and 1 Rb at 3.10 Å", "Cl2": "1 Cu at 2.25 Å, 1 Ca at 2.82 Å and 4 Rb (1 at 3.31, 2 at 3.58 and 1 at 3.84 Å)", "Cl3": "1 Cu at 2.32 Å, 2 Ca at 2.77 and 2.84 Å and 2 Rb at 3.35 and 3.48 Å"}, "lowest_mixture_of_other_formulas": [{"formula": "RbCaCl3", "space_group": "Pnma", "share_of_atoms": 0.714, "formation_energy_eV_per_atom": -2.646, "structure_is_from": "Alexandria"}, {"formula": "Cu3Cl4", "space_group": "I-42m", "share_of_atoms": 0.25, "formation_energy_eV_per_atom": -0.725, "structure_is_from": "OQMD"}, {"formula": "Cu", "share_of_atoms": 0.036}], "energy_above_that_mixture_meV_per_atom": 38}, "structure": {"cell": {"a": 6.328, "b": 6.775, "c": 8.807, "beta": 110.3}, "sites": [["Rb", "2e", 0.2328, 0.25, 0.0537], ["Ca", "2e", 0.2266, 0.25, 0.5546], ["Cu", "2e", 0.7749, 0.25, 0.677], ["Cl", "2e", 0.5431, 0.25, 0.4143], ["Cl", "2e", 0.5882, 0.25, 0.8532], ["Cl", "4f", 0.0282, 0.5087, 0.7095]], "relaxed_in": "r²SCAN+rVV10", "before_relaxation": {"source": "a calculated one from the Alexandria database", "space_group": "P2_1/m", "cell": {"a": 6.495, "b": 6.982, "c": 8.991, "beta": 109.94}, "sites": [["Rb", "2e", 0.2493, 0.25, 0.0566], ["Ca", "2e", 0.2215, 0.25, 0.5526], ["Cu", "2e", 0.7783, 0.25, 0.6763], ["Cl", "2e", 0.5353, 0.25, 0.4185], ["Cl", "2e", 0.5764, 0.25, 0.8418], ["Cl", "4f", 0.0228, 0.5051, 0.7053]]}}, "notes_on_the_results": {"notes": ["Through its 8 Cl, Ca shares edges with 4 Ca and 4 Cu, and corners with 2 Ca. Through its 4 Cl, Cu shares edges with 4 Ca. That count leaves out Rb.", "No moments survive from a start with parallel spins.", "The band gap is indirect, from the zone-boundary point k = (0.5, 0, 0) to Γ. The least direct gap lies at Γ. Here k is in the reciprocal axes of the conventional cell."], "on_the_method": {"known_error": "On compounds with a large volume per atom in our tests, it missed measured formation enthalpies by 0.06 eV per atom and volumes by 1.7% on average. Its competing phases and elements may have used any of our builds. Put on one zero, their energies agreed within 0.13 meV per atom in nine of ten, but about one magnetic run in fifty ended in another state."}}, "run_times": {"relaxation_and_ground_state": ["The learned potential PET-MAD, first guess at the structure, which DFT may not use (14 atoms): 14 s on 4 vCPUs (AMD EPYC).", "r²SCAN+rVV10 single point (14 atoms, 24 k-points, spin-polarised): 21 s on 4 vCPUs (Intel Xeon).", "r²SCAN+rVV10 single point (14 atoms, 120 k-points): 7 s on 16 vCPUs (AMD EPYC).", "r²SCAN+rVV10 relaxation (14 atoms, 24 k-points, 5 steps): 12 s on 16 vCPUs (Intel Xeon).", "r²SCAN+rVV10 single point with band energies, 2 runs (14 atoms, 24 k-points): 9 s (bands at 27 k-points) and 18 s (bands at 87 k-points) on 16 vCPUs (Intel Xeon).", "Together these used 15 vCPU-minutes."]}}